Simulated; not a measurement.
{"formula": "CaAg2RuF8", "space_group": "P2/m", "property": "Mössbauer parameters", "of": {"nucleus": "99Ru"}, "method": {"name": "r²SCAN", "program": "dft", "known_error": "In our tests its isomer shifts missed 11 measured ones by 0.06 mm/s on average, of a range of 1.9."}, "notes": ["The parameters are for atoms at rest. Velocities are for the γ ray of 89.4 keV. The coupling is eQVzz, for the excited level's tabulated quadrupole moment Q of +231 mb (Stone, IAEA, INDC(NDS)-0833, 2021).", "The hyperfine field rests on the calculated magnetic order, leaves out its orbital and dipolar parts, which can be as large, and isn't given as a value. In our tests on two oxides, with parallel spins, it was 0.9 and 2.9 times the measured one.", "The isomer shift is against Ru metal, from the density at the nucleus by a straight line that is fitted to the measured shifts of 11 sites. Four of those are complex ions, which we calculated in salts of our own choice. We haven't compared this nucleus's calculated couplings with measured ones.", "The gradients are those of the magnetic state, whose order, uneven filling of the orbitals or slight distortion can give a site a gradient or an asymmetry that the structure's symmetry forbids.", "The gradient at Ru depends on how its open d shell is filled, which spin–orbit coupling, left out here, can change. In our tests on four salts of Fe with nearly degenerate d orbitals, the splittings were mostly 1.6 to 3 times too large.", "The remaining notes are on the crystal's structure and ground state.", "r²SCAN can choose the wrong magnetic order, or give one to a crystal that really has none."], "caution": "The crystal's structure or ground state is in some doubt; see the notes after the results.", "structure": {"cell": {"a": 4.362, "b": 7.057, "c": 5.662, "beta": 94.44}, "sites": [["Ag", "2i", 0, 0.2517, 0], ["Ca", "1g", 0.5, 0, 0.5], ["Ru", "1h", 0.5, 0.5, 0.5], ["F", "2m", 0.0698, 0, 0.2659], ["F", "2n", 0.1357, 0.5, 0.2971], ["F", "4o", 0.3849, 0.2872, 0.6996]], "relaxed_in": "r²SCAN", "starting_structure": "a calculated one from the Alexandria database"}, "values": {"sites": {"Ru": {"isomer_shift_mm_per_s": -0.39, "quadrupole_coupling_mm_per_s": 1.28, "Vzz_1e21_V_per_m2": 16.5, "asymmetry": 0.2, "Vzz_axis": "towards a neighbouring F", "contact_hyperfine_field_T": null}}}, "ground_state": {"method": "r²SCAN", "program": "dft", "energy_above_hull_meV_per_atom": 64, "magnetic_order": "antiferromagnetic"}, "notes_on_the_results": {"notes": ["At Ru the calculation gives a contact hyperfine field of size 38.9 T.", "By Löwdin's projections, Ru's d orbitals hold 5.90 electrons, and dxy + dx²−y² − (dxz + dyz)/2 − dz² is +0.67, with z along the axis of Vzz. These counts move charge from anions to cations, so they compare only between sites with like neighbours, and to about 0.03 electron. A positive imbalance makes Vzz more positive, but uneven p orbitals, which aren't counted, often outweigh it.", "The remaining notes are on the crystal's structure and ground state.", "The crystal's relaxation moved far from the starting structure.", "Without a U, the gap in r²SCAN of a compound with moments on an open d shell can be several times too narrow.", "The ground state leaves out spin–orbit coupling, which is strong on Ru, and can change or remove the moments, and with them the order and any gap."]}, "run_times": {"this_property": ["r²SCAN single point with electric field gradients (24 atoms, 120 k-points, spin-polarised): 33 s on 16 vCPUs (AMD EPYC).", "r²SCAN single point (24 atoms, 120 k-points, spin-polarised): 44 s on 16 vCPUs (AMD EPYC).", "Together these used 21 vCPU-minutes."]}}